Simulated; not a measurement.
{"formula": "Ba8Bi10O27", "space_group": "R-3", "property": "barrier to an atom's migration", "of": {"atom": "O", "mechanism": "interstitial", "path": "the easiest"}, "method": {"name": "a search for hops in the learned potential PET-MAD, which gave no path to be calculated in r²SCAN", "program": "UPET 0.3.1 and ASE 3.30", "known_error": "For self-interstitials in our tests, plain r²SCAN was within 0.06 eV of the measured barrier in four pure metals, and 0.8 eV above it in platinum."}, "notes": ["Within one search, any second potential only recalculates the energies, with no atom moved, and its figures aren't given here.", "The values leave out spin–orbit coupling."], "caution": "The crystal's structure or ground state is in some doubt; see the notes after the results.", "structure": {"cell": {"a": 10.747, "c": 22.489}, "sites": [["Ba", "6c", 0, 0, 0.1622], ["Ba", "18f", 0.0036, 0.341, 0.6074], ["Bi", "3a", 0, 0, 0], ["Bi", "3b", 0, 0, 0.5], ["Bi", "6c", 0, 0, 0.3418], ["Bi", "18f", 0.0006, 0.3311, 0.4443], ["O", "9d", 0.5, 0, 0.5], ["O", "18f", 0.0444, 0.8784, 0.5863], ["O", "18f", 0.0126, 0.8136, 0.2928], ["O", "18f", -0.0266, 0.4957, 0.1577], ["O", "18f", 0.0178, 0.1701, 0.0565]], "relaxed_in": "r²SCAN", "starting_structure": "a calculated one from the Materials Project"}, "values": {"barrier_eV": null}, "ground_state": {"method": "r²SCAN", "program": "dft", "energy_above_hull_meV_per_atom": 78, "magnetic_order": "none"}, "notes_on_the_results": {"notes": ["No barrier is given, since the perfect crystal is unstable in the learned potential PET-MAD: relaxed from small random shifts, its atoms end up to 0.9 Å from their sites, and its energy falls by 39 meV per atom, which is too far for the search to follow hops between those sites. That rests on structures that the potential relaxed and DFT didn't.", "The remaining notes are on the crystal's structure and ground state.", "The crystal's relaxation moved far from the starting structure.", "The ground state's bands, in r²SCAN, touch or overlap only slightly, and that functional can close a real gap."]}, "run_times": {"this_property": ["The learned potential PET-MAD, relaxations and nudged elastic bands for an interstitial's hops, unfinished (46 atoms): 28 s on 16 vCPUs (AMD EPYC)."]}}